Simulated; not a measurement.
{"material": "amorphous SiO₂/largely crystalline HfO₂ with an oxide layer of 50% Ta and 50% W, at 3.6×10¹⁴ cations/cm²", "family": "thinner and thicker dipole layers between amorphous silica and largely crystalline hafnia", "design": {"dopant": "W", "codopant": "Ta", "share": 50, "cations": 4}, "added_cations_1e14_per_cm2": {"Ta": 1.81, "W": 1.81}, "method": "Learned potentials made this structure. NEP89 quenched the two films, and PET-MAD relaxed them, and then, with every mass set to 25 u, melted the middle of the stack at 5000 K, held it at 3200 K for 4.5 ps, cooled it to 1400 K in 9 ps and then to 100 K, and relaxed it. r²SCAN at 500 eV (PAW, Γ point, dipole correction) then relaxed it for up to 12 steps, towards 0.12 eV/Å. Atoms tagged 0 stayed where the potentials put them, and those tagged 2 moved as one body. The undoped stacks' and crystalline oxides' values were calculated beforehand in the DFT code, with the same PAW files. A threshold shift is the vacuum step of a blank, which is the same stack with a layer of HfO₂, less this stack's. The blank's layer has as many cations as this one. What HSE06 adds to the blank is taken from a blank with eight. No cell was tested for whether bonds still join the silica to the hafnia.", "check_against_measurements": "At this dose the method failed its check. With La, Al and Y, mean shifts from the blank were 0.165 V off, where predicting no shift gives 0.166, though the three came out in the measured order. From the stack with no layer, which wasn't the check's zero, they were 0.05 V off. The measured values were interpolated or scaled from other doses, and the other elements and quantities are unchecked at this one. Measured with Ta alone, in other stacks: about +0.1 V from a cap of unknown dose (Sato et al., VLSI Symposium 2008). No measured shift was compared for W.", "limits": "There is no silicon channel, gate metal or fixed charge, and the layer was put at the interface by hand. The potentials have no explicit long-range electrostatics. PET-MAD's energies favour large dipoles more than r²SCAN's do, so it probably exaggerates differences between layers. The slab's free faces can set its gap. The melt's height is fixed by an assumed volume for each oxide, which the added thickness mostly repeats.", "note": "This is one small glass. Its step scatters from glass to glass by 0.6 to 1.2 V, depending on the layer, so only the mean of many is a prediction. A state's shares are as the DFT code divides it among the atoms, and another division would give other shares.", "zero_of_the_shifts": "The blank only adds HfO₂ to HfO₂, which should shift nothing, yet its vacuum step lies 0.21 ± 0.05 V from that of the stack with no layer, for an unknown cause. So the zero of these shifts is unsure by about that much, and those from the blank were mostly more negative than the measured ones. This layer's mean shift is negative from the blank and positive from the stack with no layer, so the calculation doesn't show which way it moves a threshold.", "threshold_shift_of_all_cells_V": {"mean": -0.165, "standard_error": 0.078, "cells": 126, "mean_from_the_stack_with_no_layer": 0.047}, "r2SCAN": {"vacuum_step_hafnia_less_silica_eV": -0.424, "slab_gap_eV": 2.59, "highest_filled_state_shares": {"Si": 0.0, "O": 0.96, "Hf": 0.04, "Ta": 0.0, "W": 0.0}, "lowest_empty_state_shares": {"Si": 0.0, "O": 0.38, "Hf": 0.08, "Ta": 0.0, "W": 0.53}, "threshold_shift_V": -1.439, "largest_force_left_eV_per_angstrom": 0.098, "dopants": {"Ta": {"effective_coordination_number": 5.64, "oxygen_bond_angstrom": 1.97, "share_of_its_oxygens_on_Si": 0.3, "share_of_its_oxygens_on_Hf": 0.8}, "W": {"effective_coordination_number": 4.39, "oxygen_bond_angstrom": 1.816, "share_of_its_oxygens_on_Si": 0.11, "share_of_its_oxygens_on_Hf": 0.67}}, "Si_O_Si_bridges": 44, "oxygens_on_one_Si": 8, "O_O_bonds": 0}, "structure_from_the_learned_potentials": {"cell_angstrom": [10.5, 10.5, 28.0], "elements": "Si O Si O O O O O O Si O O O O Si Si O Si O Si O O O O Si O Si Si O O Si O O Si Si Si O O O Si O Si O O O Si Si Si Si O O O O O O O O O O O Si Si O O Si O O Si O O O O Hf O O O O O O O O O O O Hf Hf Hf O Hf O O O O O Hf Hf O O Hf O Hf O O O Hf O O O O Hf Hf O O Hf O O O O Hf Hf O O Hf Hf O O Hf O O Hf O O O Hf Hf O O O Hf O Hf O Hf O O Ta O O O O O W O O O O Ta O W", "tags": "111010101100101011100001100001100000100110101101111001101110001000011100111121222112111212221112212122221211222122212111211211122111122112212222111111111111111", "positions_angstrom": [[6.061, 9.868, 10.475], [10.352, 1.205, 10.23], [2.737, 8.146, 11.646], [9.895, 1.526, 5.991], [6.062, 3.187, 12.398], [2.95, 8.216, 5.269], [3.723, 7.149, 12.468], [3.954, 6.67, 8.694], [8.495, 2.104, 11.966], [9.768, 1.084, 11.767], [7.539, 0.433, 5.223], [5.524, 9.154, 5.194], [1.323, 7.338, 11.584], [8.316, 4.594, 7.635], [8.059, 9.011, 12.342], [4.426, 3.384, 8.517], [3.844, 1.692, 12.282], [7.226, 4.499, 8.834], [2.288, 1.914, 10.247], [0.412, 2.685, 6.534], [1.203, 8.597, 7.18], [1.874, 0.763, 8.159], [1.94, 2.366, 6.118], [7.376, 5.89, 9.704], [8.281, 6.054, 11.05], [10.326, 4.081, 5.969], [7.068, 9.426, 5.664], [8.041, 10.284, 8.264], [0.317, 2.795, 8.163], [5.623, 8.494, 9.742], [2.424, 9.525, 14.158], [9.375, 7.399, 7.215], [2.1, 6.208, 6.763], [9.219, 7.242, 5.597], [4.06, 9.236, 5.924], [2.875, 1.327, 6.969], [0.37, 1.342, 12.914], [3.12, 4.274, 8.189], [8.546, 5.795, 5.272], [7.481, 3.318, 11.597], [6.57, 9.612, 12.012], [1.636, 7.568, 5.991], [8.116, 7.523, 11.716], [5.764, 4.244, 8.164], [7.445, 3.336, 9.963], [3.833, 1.66, 10.681], [8.265, 1.59, 6.1], [4.232, 8.226, 8.964], [0.543, 6.796, 10.288], [4.57, 2.969, 10.064], [7.456, 10.306, 9.752], [0.289, 7.352, 5.064], [3.415, 0.221, 5.925], [9.844, 5.839, 10.722], [3.114, 8.616, 10.124], [9.588, 9.929, 7.928], [7.952, 4.825, 12.058], [4.81, 0.393, 10.304], [9.216, 10.038, 11.926], [7.849, 1.303, 7.678], [10.303, 8.498, 7.978], [2.657, 5.803, 8.238], [1.49, 5.943, 9.321], [7.112, 9.356, 7.296], [8.732, 4.411, 6.091], [4.313, 8.902, 7.475], [8.168, 8.371, 5.063], [1.028, 1.698, 9.215], [2.466, 9.5, 12.543], [10.462, 8.093, 9.516], [4.19, 2.051, 7.614], [7.878, 3.098, 5.598], [3.165, 6.041, 14.047], [2.454, 8.957, 17.406], [0.463, 5.967, 19.235], [4.927, 4.895, 14.45], [0.799, 4.277, 22.936], [4.348, 0.486, 19.303], [4.301, 4.277, 22.936], [0.8, 9.526, 22.937], [9.552, 1.868, 20.927], [8.035, 7.324, 16.688], [8.311, 5.172, 14.917], [7.801, 9.525, 22.936], [6.235, 6.662, 18.812], [3.926, 4.795, 17.589], [3.932, 8.424, 16.354], [4.302, 9.525, 22.936], [0.402, 4.33, 18.115], [6.052, 9.843, 21.117], [6.049, 1.87, 20.927], [9.552, 9.842, 21.116], [5.94, 5.221, 17.149], [5.178, 8.144, 17.932], [0.837, 1.85, 14.795], [2.55, 8.375, 22.507], [4.298, 7.085, 22.874], [2.32, 3.756, 18.487], [9.552, 3.126, 22.509], [7.552, 10.065, 16.599], [4.301, 5.71, 21.406], [7.803, 4.276, 22.937], [7.803, 7.084, 22.877], [4.302, 1.836, 22.884], [9.365, 7.251, 18.791], [2.551, 4.594, 21.118], [4.43, 5.707, 19.224], [2.614, 7.996, 14.704], [9.552, 4.59, 21.114], [6.051, 3.125, 22.51], [9.552, 8.374, 22.508], [7.6, 0.65, 19.067], [0.801, 7.084, 22.881], [4.302, 0.463, 21.411], [2.545, 7.121, 20.923], [7.501, 2.771, 16.489], [0.802, 1.835, 22.882], [0.933, 5.79, 14.282], [6.634, 4.25, 15.558], [0.907, 10.139, 17.3], [2.553, 1.873, 20.928], [2.415, 1.199, 16.881], [8.581, 1.618, 17.582], [2.551, 3.127, 22.511], [1.135, 0.666, 19.05], [1.187, 10.235, 14.929], [2.826, 1.758, 18.845], [6.052, 4.593, 21.118], [6.052, 7.118, 20.925], [6.08, 9.928, 18.679], [7.958, 5.778, 19.222], [9.553, 3.029, 18.46], [4.374, 2.76, 17.374], [7.802, 0.46, 21.409], [0.801, 5.712, 21.407], [5.806, 8.149, 15.22], [2.916, 2.31, 14.629], [7.801, 1.834, 22.879], [0.803, 0.463, 21.41], [10.035, 5.69, 16.851], [7.803, 5.71, 21.407], [9.554, 7.118, 20.925], [6.051, 8.375, 22.507], [2.552, 9.846, 21.119], [3.444, 6.226, 16.258], [4.353, 3.167, 13.355], [10.131, 1.098, 16.372], [10.086, 8.854, 17.911], [5.438, 2.431, 14.914], [7.449, 8.355, 19.049], [5.079, 0.009, 16.91], [10.169, 4.872, 15.137], [3.753, 10.162, 14.899], [0.858, 3.702, 16.148], [3.013, 4.386, 12.895], [8.276, 8.794, 13.987], [4.17, 1.389, 15.983], [9.982, 3.321, 14.219], [7.463, 8.588, 15.626]]}, "structure_after_r2SCAN": {"cell_angstrom": [10.5, 10.5, 28.0], "elements": "Si O Si O O O O O O Si O O O O Si Si O Si O Si O O O O Si O Si Si O O Si O O Si Si Si O O O Si O Si O O O Si Si Si Si O O O O O O O O O O O Si Si O O Si O O Si O O O O Hf O O O O O O O O O O O Hf Hf Hf O Hf O O O O O Hf Hf O O Hf O Hf O O O Hf O O O O Hf Hf O O Hf O O O O Hf Hf O O Hf Hf O O Hf O O Hf O O O Hf Hf O O O Hf O Hf O Hf O O Ta O O O O O W O O O O Ta O W", "tags": "111010101100101011100001100001100000100110101101111001101110001000011100111121222112111212221112212122221211222122212111211211122111122112212222111111111111111", "positions_angstrom": [[6.054, 9.872, 10.482], [10.356, 1.242, 10.219], [2.735, 8.242, 11.598], [9.895, 1.526, 5.991], [6.07, 3.27, 12.339], [2.95, 8.216, 5.269], [3.774, 7.282, 12.39], [3.954, 6.67, 8.694], [8.509, 2.176, 11.963], [9.781, 1.155, 11.758], [7.539, 0.433, 5.223], [5.524, 9.154, 5.194], [1.346, 7.384, 11.569], [8.316, 4.594, 7.635], [8.093, 9.064, 12.308], [4.426, 3.384, 8.517], [3.847, 1.768, 12.284], [7.224, 4.528, 8.826], [2.298, 1.934, 10.232], [0.412, 2.685, 6.534], [1.203, 8.597, 7.18], [1.874, 0.763, 8.159], [1.94, 2.366, 6.118], [7.379, 5.932, 9.672], [8.29, 6.106, 11.016], [10.326, 4.081, 5.969], [7.068, 9.426, 5.664], [8.041, 10.284, 8.264], [0.317, 2.795, 8.163], [5.596, 8.498, 9.761], [2.48, 9.676, 14.093], [9.375, 7.399, 7.215], [2.1, 6.208, 6.763], [9.219, 7.242, 5.597], [4.06, 9.236, 5.924], [2.875, 1.327, 6.969], [0.394, 1.438, 12.879], [3.12, 4.274, 8.189], [8.546, 5.795, 5.272], [7.497, 3.38, 11.574], [6.585, 9.637, 12.013], [1.636, 7.568, 5.991], [8.159, 7.595, 11.641], [5.764, 4.244, 8.164], [7.465, 3.375, 9.946], [3.836, 1.677, 10.692], [8.265, 1.59, 6.1], [4.22, 8.232, 8.958], [0.558, 6.816, 10.29], [4.579, 2.972, 10.057], [7.444, 10.295, 9.744], [0.289, 7.352, 5.064], [3.415, 0.221, 5.925], [9.855, 5.86, 10.712], [3.07, 8.67, 10.054], [9.588, 9.929, 7.928], [7.946, 4.893, 12.031], [4.806, 0.4, 10.33], [9.226, 10.116, 11.902], [7.849, 1.303, 7.678], [10.303, 8.498, 7.978], [2.657, 5.803, 8.238], [1.493, 5.951, 9.321], [7.112, 9.356, 7.296], [8.732, 4.411, 6.091], [4.313, 8.902, 7.475], [8.168, 8.371, 5.063], [1.036, 1.71, 9.212], [2.468, 9.607, 12.473], [10.466, 8.104, 9.513], [4.19, 2.051, 7.614], [7.878, 3.098, 5.598], [3.213, 6.196, 13.978], [2.532, 9.14, 17.344], [0.556, 6.179, 19.124], [4.948, 5.035, 14.39], [0.91, 4.497, 22.841], [4.436, 0.701, 19.212], [4.412, 4.497, 22.841], [0.911, 9.746, 22.842], [9.663, 2.088, 20.832], [8.059, 7.452, 16.654], [8.376, 5.346, 14.817], [7.912, 9.745, 22.841], [6.335, 6.847, 18.709], [4.01, 4.969, 17.515], [3.998, 8.59, 16.302], [4.413, 9.745, 22.842], [0.462, 4.53, 18.028], [6.162, 10.063, 21.022], [6.16, 2.09, 20.832], [9.663, 10.062, 21.021], [6.016, 5.39, 17.038], [5.258, 8.338, 17.879], [0.878, 2.002, 14.743], [2.661, 8.595, 22.412], [4.408, 7.305, 22.779], [2.376, 3.946, 18.387], [9.663, 3.346, 22.414], [7.625, 10.226, 16.507], [4.412, 5.93, 21.311], [7.914, 4.496, 22.842], [7.914, 7.304, 22.782], [4.413, 2.056, 22.789], [9.449, 7.465, 18.737], [2.661, 4.815, 21.023], [4.531, 5.885, 19.128], [2.697, 8.149, 14.633], [9.663, 4.81, 21.019], [6.162, 3.345, 22.415], [9.663, 8.595, 22.413], [7.686, 0.842, 18.972], [0.912, 7.304, 22.786], [4.413, 0.683, 21.316], [2.656, 7.341, 20.828], [7.571, 2.957, 16.371], [0.913, 2.055, 22.788], [1.019, 5.949, 14.191], [6.689, 4.422, 15.449], [0.98, 10.316, 17.236], [2.664, 2.093, 20.834], [2.479, 1.373, 16.806], [8.645, 1.825, 17.493], [2.662, 3.347, 22.416], [1.217, 0.851, 18.98], [1.253, 10.378, 14.885], [2.901, 1.958, 18.767], [6.163, 4.813, 21.024], [6.163, 7.338, 20.83], [6.163, 10.122, 18.614], [8.064, 5.98, 19.125], [9.604, 3.236, 18.364], [4.442, 2.92, 17.311], [7.913, 0.68, 21.314], [0.911, 5.932, 21.312], [5.858, 8.329, 15.163], [2.947, 2.487, 14.574], [7.912, 2.054, 22.784], [0.913, 0.683, 21.315], [10.118, 5.864, 16.731], [7.914, 5.93, 21.312], [9.665, 7.338, 20.83], [6.162, 8.596, 22.412], [2.663, 10.067, 21.025], [3.519, 6.398, 16.2], [4.357, 3.301, 13.289], [10.191, 1.27, 16.311], [10.152, 9.028, 17.779], [5.472, 2.594, 14.843], [7.544, 8.553, 18.969], [5.148, 0.177, 16.832], [10.229, 5.041, 15.034], [3.809, 10.335, 14.81], [0.884, 3.857, 16.065], [3.077, 4.556, 12.776], [8.352, 8.832, 13.932], [4.231, 1.549, 15.919], [10.063, 3.48, 14.122], [7.525, 8.723, 15.576]]}, "run_times": ["melt and quench of 2 cells with the learned potential PET-MAD, 64 runs (159 atoms): 2,509 to 5,052 s each on 4 vCPUs (AMD EPYC, Intel Xeon).", "r²SCAN relaxation, 128 runs (159 atoms): 104 to 680 s each on 16 vCPUs (AMD EPYC, Intel Xeon).", "HSE06 single point, 4 runs (159 atoms): 399 to 726 s each on 16 vCPUs (AMD EPYC)."]}